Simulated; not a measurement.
{"formula": "CsBiGeS4", "space_group": "P2_1/c", "property": "relaxed structure and ground state", "method": {"name": "optB86b-vdW", "program": "VASP 6.6.1", "in_general": "The crystal is relaxed with density functional theory in VASP, a plane-wave PAW code, using optB86b-vdW, a nonlocal van der Waals functional, with spin. DFT starts from a learned potential's guess (PET-MAD or PET-OMat) where that lies near the starting structure, and from the starting structure too where the guess goes far. A few collinear magnetic orders are tried wherever a moment survives, and the relaxation keeps the starting symmetry unless such an order lowers it. All this is at 0 K, for perfectly ordered crystals, without zero-point energy, spin–orbit coupling or a Hubbard U. VASP gives the energies, forces and stresses, and our own optimiser moves the atoms and the cell, with the stress corrected for the finite cutoff.", "caveats": ["Spin–orbit coupling, which is left out, may narrow this gap. In our tests on 266 insulators with bismuth, pooled over methods from PBE and r²SCAN to hybrids and G₀W₀, it took 0.45 eV off the gap in the median, and up to 1.7."]}, "structure": {"cell": {"a": 6.552, "b": 6.833, "c": 18.961, "beta": 111.59}, "sites": [["Cs", "4e", 0.2074, 0.2557, 0.4669], ["Bi", "4e", 0.3159, 0.7174, 0.2764], ["Ge", "4e", 0.1226, 0.228, 0.6625], ["S", "4e", 0.145, 0.17, 0.7817], ["S", "4e", 0.2297, 0.7602, 0.4113], ["S", "4e", 0.3201, 0.514, 0.1409], ["S", "4e", 0.3005, 0.0037, 0.1494]], "relaxed_in": "optB86b-vdW", "starting_structure": "a measured one from the Crystallography Open Database", "before_relaxation": {"space_group": "P2_1/c", "cell": {"a": 6.547, "b": 6.928, "c": 18.888, "beta": 110.17}, "sites": [["Cs", "4e", 0.2272, 0.2452, 0.4649], ["Bi", "4e", 0.3212, 0.6867, 0.2776], ["Ge", "4e", 0.1243, 0.2187, 0.6595], ["S", "4e", 0.1519, 0.1623, 0.779], ["S", "4e", 0.2212, 0.7455, 0.409], ["S", "4e", 0.2991, 0.5276, 0.1351], ["S", "4e", 0.3047, 0.0183, 0.148]]}}, "values": {"volume_Å3_per_atom": 28.19, "density_g_per_cm3": 4.57, "formation_energy_eV_per_atom": -0.728, "band_gap_eV": 1.76, "least_direct_gap_eV": 1.85, "magnetic_order": "none"}, "measured": ["Measured at 153 K: a = 6.547 Å, b = 6.928 Å, c = 18.888 Å and β = 110.17° (Yao et al., Inorganic Chemistry, 2002; COD 4319065). The relaxed volume is 1.9% smaller. In the measured cell, the relaxed fractional coordinates put every atom within 0.22 Å of its measured place."], "notes_on_the_results": {"notes": ["Relaxed CsBiGeS₄: space group P2_1/c, 28 atoms in the primitive cell, 28.19 Å³ per atom, 4.57 g/cm³", "Neighbours: Cs has 9 S (8 at 3.42 to 3.70 and 1 at 4.29 Å) and 2 Ge at 3.95 and 4.21 Å [1 more S at 4.60 Å]. Bi has 7 S at 2.80 to 3.08 Å. Ge has 4 S (1 at 2.22, 2 at 2.23 and 1 at 2.25 Å) [GeS₄ tetrahedron, angles 103 to 117°]. S1 has 1 Ge at 2.25 Å, 2 Bi at 2.89 and 2.91 Å and 1 Cs at 3.42 Å. S2 has 1 Ge at 2.22 Å, 1 Bi at 2.83 Å (Ge–S–Bi 87°) and 4 Cs (3 at 3.56 to 3.62 and 1 at 4.29 Å). S3 and S4 have 1 Ge at 2.23 Å, 2 Bi at 2.80 to 3.08 Å and 2 Cs at 3.61 to 3.70 Å. The shortest Bi–Ge distance is 3.45 Å.", "Formation energy: −0.728 eV per atom, from bcc Cs (space group Im-3m), rhombohedral Bi (space group R-3m), Ge (space group Fd-3m) and orthorhombic S₈ (space group Fddd).", "Magnetism: no moments survive from a start with parallel spins.", "Band gap (optB86b-vdW): 1.76 eV, indirect, from a point near k = (0.15, 0.17, 0.25) to the zone-boundary point k = (0.5, 0, −1). The least direct gap is 1.85 eV, at the zone-boundary point k = (0.5, 0, −1). Spin–orbit coupling, which is left out, may narrow this gap. In our tests on 266 insulators with bismuth, pooled over methods from PBE and r²SCAN to hybrids and G₀W₀, it took 0.45 eV off the gap in the median, and up to 1.7. Here k is in the reciprocal axes of the conventional cell."]}, "run_times": {"this_calculation": ["VASP, optB86b-vdW single point, 2 runs (28 atoms): 2.8 min (9 k-points, spin-polarised, light settings) and 3.7 min (32 k-points) on 32 vCPUs (Intel Xeon).", "The learned potential PET-OMat, finite-difference Hessian to precondition DFT's relaxation (28 atoms): 10 s on 4 vCPUs (Intel Xeon).", "VASP, optB86b-vdW relaxation (28 atoms, 9 k-points, 5 steps): 9.3 min on 32 vCPUs (Intel Xeon).", "VASP, optB86b-vdW single point with band energies (28 atoms, 12 k-points, bands at 89 k-points): 15 min on 32 vCPUs (AMD EPYC).", "Together these used 16 vCPU-hours."]}}